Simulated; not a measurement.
{"formula": "BiRuO4", "space_group": "Cmcm", "property": "magnetocrystalline anisotropy and orbital moments", "method": {"name": "r²SCAN with spin–orbit coupling, in the projected form, by second variation", "program": "dft", "known_error": "On insulators with first-row d³ or high-spin d⁵ ions in our tests, it missed the measured anisotropy by up to 0.35 meV per magnetic atom. On eight of those in the DFT code, second variation missed by up to 0.13 meV, which was half of that crystal's measured value, and gave the wrong sign for one with a tiny anisotropy. r²SCAN has no unique form for spins that can tilt. On 60 random magnets with small cells, in the DFT code but with older PAW data and coarser k-meshes, the spin–orbit part in its multicollinear form, which we trust less, differed from the projected form's by a median of 21%, and had the other sign for 6. In the projected form, second variation came within 10% of self-consistent runs for 56 of the 58 of those that had both."}, "notes": ["With so heavy an element, second variation can be a third off a self-consistent result.", "With 4d and 5d ions we have set three insulators against measurements, whose sizes are uncertain by a factor of two or three. For SrRu₂O₆ and NaOsO₃ r²SCAN gave the measured easy axis, but a smaller size, by up to about five times, or fifteen with canting left out. For (NH₄)₂ReF₆, with rubidium standing in for its ammonium, it gave about twice the size that a powder's susceptibility suggests, and the other sign.", "The anisotropy is for 0 K, and includes the dipolar energy. We haven't tested the orbital moments against measurements.", "The remaining notes are on the crystal's structure and ground state.", "The ground state's two gaps alone don't show whether spin–orbit coupling has inverted the bands.", "The magnetic orders were compared without spin–orbit coupling, which is strong on Ru, and can change which is lowest.", "r²SCAN can choose the wrong magnetic order, or give one to a crystal that really has none."], "caution": "The crystal's structure or ground state is in some doubt; see the notes after the results.", "values": {"anisotropy_constant_MJ_per_m3": 0.68, "anisotropy_energy_meV_per_magnetic_atom": 0.33, "easy_axis": "c", "hard_axis": "[1 −0.08 0]", "direction_is_clear_of_the_known_error": false, "orbital_moments_μB": {"spins along c": {"Ru": -0.021}, "spins along [1 0.86 0]": {"Ru": -0.019}}}, "structure": {"cell": {"a": 3.853, "b": 14.692, "c": 5.498}, "sites": [["Bi", "4c", 0, 0.3149, 0.25], ["Ru", "4c", 0, 0.0854, 0.25], ["O", "4a", 0, 0, 0], ["O", "4c", 0, 0.5949, 0.25], ["O", "8f", 0, 0.188, 0.0145]], "relaxed_in": "r²SCAN", "starting_structure": "a calculated one from the Open Quantum Materials Database"}, "ground_state": {"method": "r²SCAN", "program": "dft", "energy_above_hull_meV_per_atom": 16, "magnetic_order": "antiferromagnetic"}, "notes_on_the_results": {"notes": ["In the calculated order, spins are opposed in all of the Ru–Ru pairs at 3.72 Å and in all at 3.85 Å. The real crystal's pattern can be another.", "Spin–orbit coupling is added to the collinear state by second variation. In r²SCAN the spin moments within atomic spheres are Ru ±1.13 μB. Without spin–orbit coupling, and on a rough k-mesh, the gap is about 0.8 eV.", "The easiest direction comes out as c. Spins along [1 0.86 0] cost 0.331 meV per magnetic atom more, and along [1 −0.08 0], the hardest, 0.472. The barrier between the first two is K = 0.68 MJ/m³. In our tests on insulators semilocal functionals have missed by as much as this K, so which direction is easiest is in some doubt. The order has less symmetry than the crystal, and this is for the domain whose spins are reversed by the shortest step along [1 −1 0] and kept by that along [110].", "In meV per magnetic atom, the energy along [1 0.86 0] less that along c is made of +0.331 from spin–orbit coupling in second variation and +0.001 from the dipolar fields between the atoms (without a sample's shape). Half the change in each element's spin–orbit energy is Bi +0.123, Ru +0.191, O +0.006. That splits what two elements cause together equally between them, and would add up to the first part if second order were exact.", "Orbital moments are means over a site's atoms, projected on orthogonalised (Löwdin) atomic orbitals, in second variation, and positive where parallel to the atom's spin.", "The dipolar part is summed over the spin density of the run without spin–orbit coupling. It leaves out each atom's field on itself, taking an atom to be all the points that lie nearest to it.", "In its projected form, r²SCAN sees the spin density only along the direction that is being tested, so a tilt of the spins away from that direction has no exchange field.", "The finest k-mesh has 384 points, with a smearing of 0.05 eV. The directions are compared by their free energies at that smearing. The PAW data and the cutoff, of 594 eV, are the defaults of the DFT code.", "The remaining notes are on the crystal's structure and ground state.", "The crystal lies 16 meV per atom above another structure of this formula, one from Alexandria in space group P2_1/c.", "Without a U, the gap in r²SCAN of a compound with moments on an open d shell can be several times too narrow."]}, "run_times": {"this_property": ["r²SCAN single point (24 atoms, 48 k-points, spin-polarised): 20 s on 4 vCPUs (Intel Xeon).", "NumPy and SciPy, dipolar sum over the spin density: 11 s on 4 vCPUs (Intel Xeon).", "r²SCAN single point with force-theorem magnetic anisotropy, continued from the converged state, 2 runs (24 atoms, 48 k-points, spin-polarised): 2.1 min and 5.6 min (384-point k-mesh for the non-self-consistent bands) on 4 vCPUs (Intel Xeon).", "Together these used 33 vCPU-minutes."]}}